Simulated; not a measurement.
{"formula": "Ca3Ag2", "space_group": "Immm", "property": "Bader charges", "method": {"name": "r²SCAN, with Bader's analysis of the density", "program": "our DFT code", "known_error": "In our tests on over 100 crystals, our DFT code's and VASP's mean charges of an element differed by 0.01 e in the median, and by about 0.3 e at most, in perchlorates, where our DFT code's match a calculation with all the electrons."}, "notes": ["Sites are numbered by element in the order of the structure's list, and are given only where an element's atoms differ by 0.05 e or more.", "A Bader charge is not an oxidation state: in a salt it's usually smaller, and in an alloy it also counts how the atoms share the space.", "Our own script averages the atoms' charges, and gives any maximum of the density on a bond between two like atoms of a non-metal or metalloid to those atoms.", "Electrons between the atoms, as in an electride, count as an atom's unless the density has a maximum there."], "values": {"mean_charges_e": {"Ca": 1.26, "Ag": -1.89}, "charges_of_unlike_sites_e": {"Ca1": 1.18, "Ca2": 1.3}, "mean_basin_volumes_Å3": {"Ca": 18.0, "Ag": 46.0}}, "structure": {"cell": {"a": 4.614, "b": 6.803, "c": 9.298}, "sites": [["Ca", "2a", 0, 0, 0], ["Ca", "4j", 0.5, 0, 0.3001], ["Ag", "4h", 0, 0.2029, 0.5]], "relaxed_in": "r²SCAN", "starting_structure": "a calculated one from the Alexandria database"}, "ground_state": {"method": "r²SCAN", "program": "our DFT code", "energy_above_hull_meV_per_atom": 46, "magnetic_order": "none"}, "notes_on_the_results": {"notes": ["The remaining notes are on the crystal's structure and ground state.", "Another structure of this formula, one built by analogy in space group R-3, lies 46 meV per atom below the crystal."]}, "run_times": {"this_property": ["Our DFT code, r²SCAN single point with Bader charges (5 atoms, 648 k-points): 25 s on 4 vCPUs (Intel Xeon)."]}}